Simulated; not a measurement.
{"series": "A metal's adatom takes a ligand from the terrace and desorbs (the metal and its face: Ru on Ru(10-10); the element that it takes: F; the atoms of that element that it already has: 1; its other ligands, which are O atoms: 2)", "what_changes": "the atoms of that element on the cell's terrace", "about": "These values are gathered from the members' own records, and the series may have further members that aren't given here. A pair of members is compared in the methods that have both. The methods disagree on it if two put it in opposite orders, each by more than any stated margin, and it's otherwise too close to tell if one is within that margin. Signs are counted likewise. A percentage is null where the mean size is within the margin. Agreement between methods doesn't show that they're right.", "quantities": [{"quantity": "the barrier to the ligand's uptake, from the lowest earlier minimum, in eV"}, {"quantity": "the reaction energy of the ligand's uptake, to the lowest adsorbed product found, in eV"}, {"quantity": "the desorption energy of the lowest adsorbed product found, in eV"}, {"quantity": "the reaction energy, to the product in the gas, in eV", "methods_and_checks": [{"for": ["1", "4"], "about": "Plane-wave PAW DFT on slabs in the DFT code, with no zero-point terms. A learned potential proposed the structures, r²SCAN+rVV10 converged them, and any other method is a single point on those. This sort of step hasn't been checked against measurements. In a related check of 14 measured bonds of H, O, Cl and I atoms to metals, r²SCAN+rVV10 overbound by a mean 12% (28% in the four with a halogen), where RPBE erred by 5%. The methods' agreement is therefore also counted without them."}, {"for": ["9"], "about": "Plane-wave PAW DFT on slabs in the DFT code, with no zero-point terms. A learned potential proposed the structures, r²SCAN+rVV10 converged them, and any other method is a single point on those. This sort of step hasn't been checked against measurements. In a related check of 14 measured bonds of H, O, Cl and I atoms to metals, r²SCAN+rVV10 overbound by a mean 12% (28% in the four with a halogen), where RPBE erred by 5%. RPBE has no dispersion term, so can put a state that dispersion binds, as it does a large adsorbed molecule, far too high. The methods' agreement is therefore also counted without it."}], "agreement": {"margin": 0.03, "rev-vdW-DF2 against r²SCAN+rVV10": {"on_each_pair's_order": {"agree": 3, "disagree": 0}, "mean_difference": -0.6, "mean_absolute_difference_as_percent_of_the_mean_size": 10.0}, "RPBE against r²SCAN+rVV10": {"on_each_pair's_order": {"agree": 3, "disagree": 0}, "mean_difference": -2.42, "mean_absolute_difference_as_percent_of_the_mean_size": 40.3}}}]}